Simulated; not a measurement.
{"formula": "Sr3LuIrO6", "space_group": "R-3c", "property": "electric field gradients and quadrupole couplings", "method": {"name": "r²SCAN", "program": "dft", "known_error": "These runs use's own PAW data, which differ from the ground state's."}, "notes": ["The gradients are for atoms at rest. Vzz is the tensor's principal value of largest size. A coupling is the size of eQVzz/h, for the isotope's tabulated quadrupole moment Q (Stone, IAEA, INDC(NDS)-0833, 2021).", "Spin–orbit coupling is left out, which can move the gradients at and beside Lu and Ir. In our tests it moved some heavy elements' by next to nothing, and Bi's in Bi₂Se₃ by over half.", "The remaining notes are on the crystal's structure and ground state.", "In our tests on compounds of Rh, Ir, Pd, Pt or Au with oxygen or a halogen, the gap in r²SCAN was typically 30 to 50% narrower than HSE06's, which may itself be too wide.", "With spin–orbit coupling a gap in r²SCAN is usually too narrow, so it needn't be nearer the real one than the gap without."], "values": {"sites": {"Sr": {"Vzz_1e21_V_per_m2": 3.87, "asymmetry": 0.07, "isotope": "87Sr", "quadrupole_coupling_size_MHz": 28.5, "highest_NQR_line_MHz": 4.75}, "Lu": {"Vzz_1e21_V_per_m2": -34.6, "asymmetry": 0.0, "isotope": "175Lu", "quadrupole_coupling_size_MHz": 2923, "highest_NQR_line_MHz": 626}, "Ir": {"Vzz_1e21_V_per_m2": 4.31, "asymmetry": 0.0, "Vzz_axis": "along c", "isotope": "191Ir", "quadrupole_coupling_size_MHz": 85.0, "highest_NQR_line_MHz": 42.5}, "O": {"Vzz_1e21_V_per_m2": 8.07, "asymmetry": 0.13, "isotope": "17O", "quadrupole_coupling_size_MHz": 4.99, "highest_NQR_line_MHz": 1.49}}}, "structure": {"cell": {"a": 9.739, "c": 11.337}, "sites": [["Sr", "18e", 0.369, 0, 0.25], ["Lu", "6a", 0, 0, 0.25], ["Ir", "6b", 0, 0, 0], ["O", "36f", 0.0209, 0.1769, 0.3844]], "relaxed_in": "r²SCAN", "starting_structure": "a guess, made by putting other elements into another crystal's structure, and relaxing or resizing it with learned potentials"}, "ground_state": {"method": "r²SCAN", "program": "dft", "energy_above_hull_meV_per_atom": 0, "magnetic_order": "none"}, "notes_on_the_results": {"notes": ["By Löwdin's projections in the DFT code, Ir's d orbitals hold 7.37 electrons, and dxy + dx²−y² − (dxz + dyz)/2 − dz² is +0.19, with z along the axis of Vzz. These counts move charge from anions to cations, so they compare only between sites with like neighbours, and to about 0.03 electron. A positive imbalance makes Vzz more positive, but uneven p orbitals, which aren't counted, often outweigh it.", "The gradient at Ir is less sure than the known error says."]}, "run_times": {"this_property": ["r²SCAN single point with electric field gradients (22 atoms, 128 k-points): 30 s on 4 vCPUs (Intel Xeon).", "r²SCAN single point (22 atoms, 128 k-points): 49 s on 4 vCPUs (Intel Xeon).", "Together these used 5.3 vCPU-minutes."]}}